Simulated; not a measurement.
{"material": "ZrC on 3C-SiC(110)", "family": "contacts to silicon carbide", "design": {"semiconductor": "3C-SiC", "face": "(110)", "contact": "ZrC"}, "name": "ZrC on 3C-SiC(110)", "semiconductor": "3C-SiC", "semiconductor_face": "(110)", "contact": "ZrC", "contact_structure": "rock salt", "contact_space_group": "Fm-3m", "spin": "none, so any magnetic order is left out", "terminating_element": null, "segregated_element": null, "method": "Periodic cells of alternating semiconductor and contact, each with two interfaces and its own orientation of the contact, which takes the strain. The learned potential PET-MAD chose each cell's endings and arrangement. Our DFT code then relaxed all but the semiconductor's middle in r²SCAN (PAW, 480 eV). A barrier joins r²SCAN's Fermi level to the bulk's HSE06 band edges through the electrostatic potential in that middle, with spin–orbit coupling in the valence edge. It and the interface energy are means of the cell's two interfaces. The interface energy is against the bulk semiconductor and the strained contact, whose strain energy is the learned potential's, at the chemical potentials given, which are in the middle of any range that is left free, and against the pure element for any added atoms. That with no reservoir has each cell at the potentials that favour it least, of those that the two crystals allow. A relaxation has settled once its forces are under 0.12 eV/Å and the next step promises under 0.03 eV, or once they are under 0.35 eV/Å and two steps have gained under 0.03 eV.", "check_against_measurements": {"summary": "This method failed its comparison with measurements on such contacts. Against 8 published barriers of cleanly laid or reacted contacts on bare 6H-SiC, it was 0.39 eV off (root mean square), and 0.18 eV too high on average. Seven more, on oxygen-covered 3C-SiC, were 0.71 eV too low. Over all 15, the difference between two contacts was 0.51 eV off, which is worse than the 0.41 eV of predicting none, and had the right sign in only 12 of 23 pairs that differ by 0.2 eV or more. Most compounds, and interface energies, are unchecked. The calculated gaps are 0.11 to 0.14 eV under the measured ones in Hara's thesis (Kyoto University). So these values are this method's, and aren't known to be a real contact's.", "properties": {}}, "notes": ["every interface is clean and at 0 K; the search lets the outer 3 to 4 Å of each crystal mix, which for a reactive metal can take up most or all of the contact, as that may be only 11 Å thick", "the search is short and can miss the lowest arrangement, and the barriers have no image lowering or band bending", "the k-mesh is shifted to leave out the zone's centre, so states at a band's very edge aren't sampled; a negative barrier means that the Fermi level lies in the band, and its size is rough", "VASP supplied the band edges' small steps from the k-mesh to the true extrema, and the spin–orbit shift"], "caution": "Some of these results are doubtful; see the notes after them.", "electron_barrier_eV": 0.49, "hole_barrier_eV": 1.73, "hse06_band_gap_eV": 2.22, "interface_energy_J_per_m2": 2.36, "interface_energy_with_no_reservoir_J_per_m2": 2.58, "values_are": "means over the cells", "cells_without_a_result": 0, "barrier_standard_error_eV": 0.38, "barrier_standard_error_is": "from these cells' scatter", "chemical_potentials_against_the_elements_eV": {"Si": -0.36, "C": -0.36, "Zr": -1.77}, "cells": [{"contact_face": "(100)", "contact_strains_percent": [3.3, -2.6], "area_angstrom2": 67.0, "formula": "C100Si68Zr36", "electron_barrier_eV": 0.11, "hole_barrier_eV": 2.11, "interface_energy_J_per_m2": 2.78, "rough_electron_barriers_at_the_semiconductors_upper_and_lower_faces_from_the_field_in_its_middle_eV": [0.37, -0.15], "k_mesh": [4, 4, 1], "largest_force_eV_per_angstrom": 0.116, "relaxation_settled": true, "thickest_mixed_layer_angstrom": 0.0, "contact_atoms": 72, "contact_atoms_over_3.6_angstrom_from_the_semiconductors": 48, "structure_from_the_learned_potential": {"lattice_angstrom": [[-6.157, 4.354, 0.0], [-3.079, -8.707, 0.0], [-3.358, -0.179, 35.125]], "species": ["Zr", "C", "Zr", "Zr", "Zr", "Zr", "C", "C", "C", "C", "Zr", "C", "Zr", "Zr", "Zr", "Zr", "Zr", "C", "Zr", "C", "C", "C", "C", "C", "C", "Si", "Si", "Si", "Si", "Si", "C", "Si", "C", "C", "Si", "Si", "C", "C", "Si", "C", "Si", "C", "C", "Si", "Si", "C", "Si", "Si", "C", "Si", "C", "Si", "C", "Si", "C", "Si", "C", "Si", "C", "Si", "C", "Si", "C", "Si", "C", "Si", "C", "Si", "C", "Si", "C", "Si", "C", "Si", "C", "Si", "C", "Si", "C", "Si", "C", "Si", "C", "Si", "C", "Si", "C", "Si", "C", "Si", "C", "Si", "C", "Si", "C", "Si", "C", "Si", "C", "Si", "C", "Si", "C", "Si", "C", "Si", "C", "Si", "C", "Si", "C", "Si", "C", "Si", "C", "Si", "C", "Si", "C", "Si", "C", "Si", "C", "Si", "C", "Si", "C", "Si", "C", "C", "Si", "Si", "Si", "C", "Si", "C", "Si", "C", "C", "Si", "C", "C", "C", "Si", "Si", "C", "Si", "C", "Si", "C", "Si", "Si", "Si", "Si", "C", "C", "C", "C", "C", "C", "C", "C", "Zr", "Zr", "Zr", "Zr", "Zr", "Zr", "C", "C", "C", "Zr", "Zr", "Zr", "Zr", "C", "Zr", "Zr", "C", "C", "Zr", "Zr", "Zr", "Zr", "Zr", "Zr", "C", "C", "C", "C", "C", "C", "Zr", "Zr", "Zr", "Zr", "Zr", "Zr", "C", "C", "C", "C", "C", "C"], "cartesian_positions_angstrom": [[-5.937, -2.376, -14.081], [-5.158, -0.185, -14.027], [-7.478, 0.534, -14.048], [-4.385, -5.258, -14.037], [-2.843, -0.888, -14.034], [-9.022, -3.82, -14.03], [-3.613, -3.091, -13.962], [-2.058, 1.28, -13.952], [-8.266, -1.638, -13.95], [-6.702, -4.561, -13.94], [-4.367, 1.971, -13.994], [-6.697, 2.706, -13.915], [-5.22, -0.248, -11.838], [-3.706, -3.022, -11.769], [-6.696, -4.483, -11.758], [-8.174, -1.659, -11.761], [-6.7, 2.696, -11.745], [-5.965, -2.364, -11.752], [-2.019, 1.355, -11.694], [-2.815, -0.904, -11.633], [-7.433, 0.486, -11.593], [-9.016, -3.845, -11.578], [-4.365, 1.953, -11.539], [-4.419, -5.162, -11.387], [-4.242, 1.29, -10.215], [-3.186, -0.249, -9.989], [-7.11, 0.313, -9.797], [-2.991, -8.166, -9.728], [-4.536, -4.587, -9.595], [-4.494, 2.265, -8.614], [-6.299, -1.083, -8.603], [-4.688, -2.258, -8.553], [-6.089, 3.329, -8.555], [-5.988, -5.414, -8.525], [-7.865, -2.18, -8.485], [-1.45, -2.204, -8.434], [-3.08, -1.203, -8.449], [-3.208, -5.374, -8.402], [-4.554, -6.697, -8.382], [-4.598, 1.101, -7.048], [-6.159, -0.004, -6.974], [-7.706, -3.266, -6.934], [-4.65, -3.219, -6.917], [-6.139, -4.349, -6.94], [-3.099, -0.046, -6.923], [-1.524, -3.255, -6.895], [-9.206, -4.392, -6.901], [-3.104, -4.306, -6.889], [-1.54, 0.988, -6.868], [-4.632, -2.161, -5.371], [-6.158, -5.449, -5.409], [-4.608, 2.156, -5.416], [-6.156, -1.071, -5.413], [-1.535, -2.174, -5.363], [-3.084, -5.437, -5.389], [-4.62, -6.536, -5.376], [-3.088, -1.095, -5.382], [-7.695, -2.168, -5.387], [-6.142, 3.239, -5.386], [-3.079, 0.0, -3.848], [-4.618, -3.265, -3.848], [-6.157, -4.354, -3.848], [-4.618, 1.088, -3.848], [0.0, 0.0, -3.848], [-1.539, -3.265, -3.848], [-3.079, -4.354, -3.848], [-1.539, 1.088, -3.848], [-6.157, 0.0, -3.848], [-7.696, -3.265, -3.848], [-4.618, -6.531, -2.309], [-3.079, -1.088, -2.309], [-4.618, -2.177, -2.309], [-6.157, -5.442, -2.309], [-7.696, -2.177, -2.309], [-6.157, 3.265, -2.309], [-1.539, -2.177, -2.309], [-3.079, -5.442, -2.309], [-4.618, 2.177, -2.309], [-6.157, -1.088, -2.309], [-3.079, -4.354, -0.77], [-1.539, 1.088, -0.77], [-3.079, 0.0, -0.77], [-4.618, -3.265, -0.77], [-6.157, 0.0, -0.77], [-7.696, -3.265, -0.77], [0.0, 0.0, -0.77], [-1.539, -3.265, -0.77], [-6.157, -4.354, -0.77], [-4.618, 1.088, -0.77], [-1.539, -2.177, 0.77], [-3.079, -5.442, 0.77], [-4.618, -6.531, 0.77], [-3.079, -1.088, 0.77], [-4.618, 2.177, 0.77], [-6.157, -1.088, 0.77], [-7.696, -2.177, 0.77], [-6.157, 3.265, 0.77], [-4.618, -2.177, 0.77], [-6.157, -5.442, 0.77], [0.0, 0.0, 2.309], [-1.539, -3.265, 2.309], [-3.079, -4.354, 2.309], [-1.539, 1.088, 2.309], [-6.157, -4.354, 2.309], [-4.618, 1.088, 2.309], [-6.157, 0.0, 2.309], [-7.696, -3.265, 2.309], [-3.079, 0.0, 2.309], [-4.618, -3.265, 2.309], [-7.696, -2.177, 3.848], [-6.157, 3.265, 3.848], [-1.539, -2.177, 3.848], [-3.079, -5.442, 3.848], [-4.618, -2.177, 3.848], [-6.157, -5.442, 3.848], [-4.618, 2.177, 3.848], [-6.157, -1.088, 3.848], [-4.618, -6.531, 3.848], [-3.079, -1.088, 3.848], [-6.164, 0.008, 5.354], [-7.705, -3.294, 5.369], [-0.016, -0.004, 5.4], [-1.543, -3.251, 5.414], [-3.084, 0.018, 5.388], [-4.598, -3.29, 5.386], [-6.149, -4.356, 5.376], [-4.628, 1.114, 5.404], [-3.06, -4.374, 5.416], [-1.539, 1.095, 5.398], [-6.155, -1.169, 6.796], [-4.587, -2.195, 6.9], [-7.687, -2.249, 6.91], [-4.651, 2.24, 6.939], [-6.135, -5.436, 6.917], [-4.622, -6.539, 6.945], [-3.088, -1.056, 6.931], [-1.544, -2.16, 6.996], [-6.197, 3.32, 6.991], [-3.052, -5.477, 7.003], [-6.216, -0.072, 8.254], [-4.745, 1.125, 8.426], [-1.455, -3.27, 8.49], [-7.657, -3.406, 8.458], [-6.003, -4.406, 8.479], [-3.224, 0.011, 8.494], [-4.483, -3.225, 8.511], [-2.95, -4.321, 8.555], [-1.643, 1.135, 8.571], [-0.087, 0.023, 8.582], [-6.094, -1.13, 9.682], [-4.354, -1.755, 9.787], [-4.93, -6.139, 9.865], [-7.453, -2.309, 9.905], [-5.72, 1.688, 9.924], [-2.92, -5.403, 10.159], [-6.342, 3.414, 10.212], [-0.753, -0.403, 11.497], [-2.486, -4.732, 11.534], [-7.071, -3.173, 11.578], [-3.912, -1.843, 11.62], [-5.385, 1.139, 11.657], [-5.435, -6.202, 11.665], [-1.649, -2.532, 11.706], [-3.135, 0.359, 11.797], [-4.68, -3.983, 11.834], [-7.66, -5.38, 11.849], [-6.156, -1.014, 11.893], [-3.153, -6.933, 11.936], [-1.604, -2.552, 13.965], [-3.117, 0.349, 13.986], [-4.681, -3.989, 14.009], [-2.372, -4.715, 14.092], [-0.813, -0.41, 14.095], [-5.438, 1.114, 14.111], [-3.897, -1.815, 14.113], [-7.736, -5.426, 14.063], [-5.443, -6.178, 14.13], [-6.979, -3.234, 14.155], [-3.139, -6.902, 14.1], [-6.212, -1.067, 14.12], [-6.209, -1.076, 16.448], [-4.667, -3.989, 16.435], [-3.139, -6.896, 16.435], [-7.75, -5.442, 16.44], [-3.128, 0.358, 16.434], [-1.594, -2.543, 16.423], [-5.442, -6.174, 16.414], [-0.828, -0.377, 16.393], [-5.433, 1.093, 16.414], [-3.89, -1.817, 16.41], [-2.367, -4.712, 16.388], [-6.973, -3.266, 16.419], [-6.972, -3.263, 18.766], [-5.444, -6.172, 18.762], [-0.831, -0.375, 18.769], [-5.44, 1.091, 18.772], [-3.892, -1.816, 18.768], [-2.357, -4.71, 18.758], [-3.128, 0.354, 18.79], [-1.589, -2.543, 18.787], [-6.198, -1.089, 18.796], [-4.671, -3.992, 18.783], [-3.137, -6.904, 18.768], [-7.747, -5.444, 18.81]]}, "structure_relaxed_in_r2scan": {"lattice_angstrom": [[-6.157, 4.354, 0.0], [-3.079, -8.707, 0.0], [-3.367, -0.172, 35.134]], "species": ["Zr", "C", "Zr", "Zr", "Zr", "Zr", "C", "C", "C", "C", "Zr", "C", "Zr", "Zr", "Zr", "Zr", "Zr", "C", "Zr", "C", "C", "C", "C", "C", "C", "Si", "Si", "Si", "Si", "Si", "C", "Si", "C", "C", "Si", "Si", "C", "C", "Si", "C", "Si", "C", "C", "Si", "Si", "C", "Si", "Si", "C", "Si", "C", "Si", "C", "Si", "C", "Si", "C", "Si", "C", "Si", "C", "Si", "C", "Si", "C", "Si", "C", "Si", "C", "Si", "C", "Si", "C", "Si", "C", "Si", "C", "Si", "C", "Si", "C", "Si", "C", "Si", "C", "Si", "C", "Si", "C", "Si", "C", "Si", "C", "Si", "C", "Si", "C", "Si", "C", "Si", "C", "Si", "C", "Si", "C", "Si", "C", "Si", "C", "Si", "C", "Si", "C", "Si", "C", "Si", "C", "Si", "C", "Si", "C", "Si", "C", "Si", "C", "Si", "C", "Si", "C", "C", "Si", "Si", "Si", "C", "Si", "C", "Si", "C", "C", "Si", "C", "C", "C", "Si", "Si", "C", "Si", "C", "Si", "C", "Si", "Si", "Si", "Si", "C", "C", "C", "C", "C", "C", "C", "C", "Zr", "Zr", "Zr", "Zr", "Zr", "Zr", "C", "C", "C", "Zr", "Zr", "Zr", "Zr", "C", "Zr", "Zr", "C", "C", "Zr", "Zr", "Zr", "Zr", "Zr", "Zr", "C", "C", "C", "C", "C", "C", "Zr", "Zr", "Zr", "Zr", "Zr", "Zr", "C", "C", "C", "C", "C", "C"], "cartesian_positions_angstrom": [[-5.923, -2.371, -14.088], [-5.152, -0.178, -14.04], [-7.471, 0.531, -14.048], [-4.382, -5.253, -14.079], [-2.843, -0.887, -14.042], [-9.008, -3.811, -14.064], [-3.623, -3.083, -13.972], [-2.065, 1.288, -13.959], [-8.251, -1.634, -13.959], [-6.696, -4.547, -13.955], [-4.363, 1.976, -14.035], [-6.695, 2.718, -13.936], [-5.208, -0.245, -11.845], [-3.679, -3.033, -11.785], [-6.695, -4.488, -11.785], [-8.181, -1.659, -11.77], [-6.692, 2.698, -11.783], [-5.962, -2.362, -11.76], [-2.029, 1.348, -11.726], [-2.817, -0.909, -11.646], [-7.448, 0.488, -11.601], [-9.008, -3.834, -11.574], [-4.37, 1.981, -11.529], [-4.411, -5.173, -11.403], [-4.263, 1.288, -10.22], [-3.222, -0.262, -10.007], [-7.021, 0.359, -9.815], [-3.011, -8.152, -9.738], [-4.526, -4.599, -9.615], [-4.506, 2.264, -8.622], [-6.293, -1.083, -8.588], [-4.688, -2.245, -8.556], [-6.093, 3.345, -8.556], [-5.981, -5.428, -8.524], [-7.864, -2.155, -8.484], [-1.453, -2.199, -8.444], [-3.082, -1.196, -8.45], [-3.206, -5.362, -8.408], [-4.535, -6.702, -8.384], [-4.6, 1.104, -7.035], [-6.164, -0.002, -6.973], [-7.706, -3.264, -6.928], [-4.655, -3.213, -6.907], [-6.136, -4.351, -6.947], [-3.097, -0.042, -6.928], [-1.529, -3.249, -6.888], [-9.208, -4.386, -6.905], [-3.111, -4.299, -6.9], [-1.543, 0.993, -6.858], [-4.633, -2.16, -5.375], [-6.16, -5.446, -5.405], [-4.609, 2.157, -5.418], [-6.157, -1.069, -5.403], [-1.537, -2.176, -5.367], [-3.086, -5.436, -5.389], [-4.622, -6.538, -5.381], [-3.089, -1.095, -5.378], [-7.694, -2.169, -5.393], [-6.144, 3.241, -5.382], [-3.079, 0.0, -3.848], [-4.618, -3.265, -3.848], [-6.157, -4.354, -3.848], [-4.618, 1.088, -3.848], [0.0, 0.0, -3.848], [-1.539, -3.265, -3.848], [-3.079, -4.354, -3.848], [-1.539, 1.088, -3.848], [-6.157, 0.0, -3.848], [-7.696, -3.265, -3.848], [-4.618, -6.531, -2.309], [-3.079, -1.088, -2.309], [-4.618, -2.177, -2.309], [-6.157, -5.442, -2.309], [-7.696, -2.177, -2.309], [-6.157, 3.265, -2.309], [-1.539, -2.177, -2.309], [-3.079, -5.442, -2.309], [-4.618, 2.177, -2.309], [-6.157, -1.088, -2.309], [-3.079, -4.354, -0.77], [-1.539, 1.088, -0.77], [-3.079, 0.0, -0.77], [-4.618, -3.265, -0.77], [-6.157, 0.0, -0.77], [-7.696, -3.265, -0.77], [0.0, 0.0, -0.77], [-1.539, -3.265, -0.77], [-6.157, -4.354, -0.77], [-4.618, 1.088, -0.77], [-1.539, -2.177, 0.77], [-3.079, -5.442, 0.77], [-4.618, -6.531, 0.77], [-3.079, -1.088, 0.77], [-4.618, 2.177, 0.77], [-6.157, -1.088, 0.77], [-7.696, -2.177, 0.77], [-6.157, 3.265, 0.77], [-4.618, -2.177, 0.77], [-6.157, -5.442, 0.77], [0.0, 0.0, 2.309], [-1.539, -3.265, 2.309], [-3.079, -4.354, 2.309], [-1.539, 1.088, 2.309], [-6.157, -4.354, 2.309], [-4.618, 1.088, 2.309], [-6.157, 0.0, 2.309], [-7.696, -3.265, 2.309], [-3.079, 0.0, 2.309], [-4.618, -3.265, 2.309], [-7.696, -2.177, 3.848], [-6.157, 3.265, 3.848], [-1.539, -2.177, 3.848], [-3.079, -5.442, 3.848], [-4.618, -2.177, 3.848], [-6.157, -5.442, 3.848], [-4.618, 2.177, 3.848], [-6.157, -1.088, 3.848], [-4.618, -6.531, 3.848], [-3.079, -1.088, 3.848], [-6.163, 0.004, 5.359], [-7.703, -3.289, 5.37], [-0.014, 0.001, 5.402], [-1.544, -3.255, 5.399], [-3.085, 0.018, 5.389], [-4.599, -3.291, 5.384], [-6.152, -4.357, 5.381], [-4.629, 1.114, 5.401], [-3.062, -4.376, 5.419], [-1.541, 1.094, 5.39], [-6.153, -1.166, 6.802], [-4.584, -2.19, 6.904], [-7.688, -2.246, 6.921], [-4.654, 2.24, 6.949], [-6.14, -5.436, 6.907], [-4.63, -6.542, 6.944], [-3.089, -1.052, 6.92], [-1.544, -2.158, 6.979], [-6.196, 3.32, 6.98], [-3.06, -5.484, 6.996], [-6.215, -0.059, 8.254], [-4.743, 1.131, 8.438], [-1.458, -3.272, 8.449], [-7.666, -3.401, 8.475], [-6.008, -4.394, 8.477], [-3.219, 0.024, 8.484], [-4.481, -3.221, 8.515], [-2.946, -4.32, 8.544], [-1.64, 1.137, 8.574], [-0.086, 0.01, 8.594], [-6.092, -1.121, 9.676], [-4.357, -1.748, 9.792], [-4.894, -6.134, 9.87], [-7.466, -2.278, 9.903], [-5.744, 1.653, 9.951], [-2.922, -5.412, 10.134], [-6.349, 3.388, 10.223], [-0.762, -0.378, 11.501], [-2.495, -4.713, 11.54], [-7.057, -3.166, 11.573], [-3.901, -1.837, 11.627], [-5.368, 1.133, 11.686], [-5.442, -6.196, 11.657], [-1.636, -2.529, 11.741], [-3.115, 0.36, 11.819], [-4.672, -3.981, 11.849], [-7.664, -5.37, 11.85], [-6.13, -1.008, 11.894], [-3.145, -6.914, 11.945], [-1.596, -2.546, 13.986], [-3.114, 0.363, 13.992], [-4.678, -3.973, 14.017], [-2.364, -4.715, 14.129], [-0.802, -0.395, 14.119], [-5.44, 1.116, 14.113], [-3.896, -1.807, 14.129], [-7.742, -5.42, 14.055], [-5.434, -6.168, 14.143], [-6.979, -3.228, 14.165], [-3.13, -6.891, 14.107], [-6.214, -1.064, 14.111], [-6.199, -1.07, 16.464], [-4.668, -3.984, 16.461], [-3.138, -6.884, 16.452], [-7.755, -5.436, 16.446], [-3.13, 0.364, 16.446], [-1.583, -2.54, 16.443], [-5.435, -6.162, 16.413], [-0.82, -0.367, 16.399], [-5.44, 1.101, 16.417], [-3.899, -1.806, 16.414], [-2.368, -4.704, 16.394], [-6.978, -3.256, 16.416], [-6.976, -3.253, 18.767], [-5.441, -6.166, 18.754], [-0.828, -0.364, 18.749], [-5.434, 1.094, 18.768], [-3.9, -1.811, 18.758], [-2.359, -4.704, 18.766], [-3.129, 0.366, 18.793], [-1.588, -2.538, 18.795], [-6.205, -1.082, 18.794], [-4.674, -3.981, 18.784], [-3.139, -6.893, 18.773], [-7.751, -5.436, 18.802]]}}, {"contact_face": "(111)", "contact_strains_percent": [6.7, 4.5], "area_angstrom2": 53.6, "formula": "C73Si48Zr30", "electron_barrier_eV": 0.87, "hole_barrier_eV": 1.35, "interface_energy_J_per_m2": 1.94, "k_mesh": [6, 4, 1], "largest_force_eV_per_angstrom": 0.09, "relaxation_settled": true, "thickest_mixed_layer_angstrom": 0.0, "contact_atoms": 55, "contact_atoms_over_3.6_angstrom_from_the_semiconductors": 37, "structure_from_the_learned_potential": {"lattice_angstrom": [[-6.157, 0.0, 0.0], [-3.079, -8.707, 0.0], [3.656, 2.162, 34.261]], "species": ["Zr", "Zr", "Zr", "Zr", "Zr", "C", "C", "C", "C", "C", "Zr", "Zr", "Zr", "Zr", "Zr", "C", "C", "C", "Si", "Si", "Si", "C", "Si", "Si", "Si", "Si", "C", "C", "C", "Si", "C", "Si", "C", "Si", "C", "Si", "C", "Si", "C", "Si", "C", "Si", "C", "Si", "C", "Si", "C", "Si", "C", "Si", "C", "Si", "C", "Si", "C", "Si", "C", "Si", "C", "Si", "C", "Si", "C", "Si", "C", "Si", "C", "Si", "C", "Si", "C", "Si", "C", "Si", "C", "Si", "C", "Si", "C", "Si", "C", "Si", "C", "Si", "C", "Si", "C", "Si", "C", "Si", "C", "Si", "C", "Si", "C", "C", "Si", "C", "C", "C", "Si", "Si", "Si", "Si", "C", "Si", "Si", "Si", "C", "C", "C", "Zr", "Zr", "Zr", "Zr", "Zr", "C", "C", "C", "C", "C", "Zr", "Zr", "Zr", "Zr", "Zr", "C", "C", "C", "C", "C", "Zr", "Zr", "Zr", "Zr", "Zr", "C", "C", "C", "C", "C", "Zr", "Zr", "Zr", "Zr", "Zr", "C", "C", "C", "C", "C"], "cartesian_positions_angstrom": [[-1.032, -2.622, -13.219], [-4.143, -7.845, -13.21], [-4.143, -4.33, -13.2], [-4.119, -0.855, -13.198], [-7.172, -6.096, -13.192], [-5.141, -2.619, -11.812], [-8.181, -7.885, -11.749], [-2.065, -0.842, -11.741], [-5.18, -6.061, -11.721], [-2.027, -4.35, -11.718], [-3.071, -6.122, -10.678], [-3.078, -2.567, -10.639], [-6.154, -0.914, -10.637], [-6.175, -4.318, -10.57], [-6.164, -7.834, -10.527], [-3.085, -1.06, -8.573], [-3.093, -5.439, -8.495], [-6.149, -5.453, -8.501], [-1.497, -2.103, -8.42], [-4.628, -6.519, -8.401], [-7.682, -6.479, -8.394], [-6.153, -1.024, -8.399], [-4.645, -2.095, -8.381], [-3.083, -0.017, -6.99], [-3.081, -4.356, -6.982], [-6.157, -4.369, -6.968], [-1.535, -3.276, -6.938], [-4.623, -3.279, -6.921], [-7.692, -7.626, -6.907], [-3.078, -8.688, -6.911], [-4.624, -7.634, -6.898], [-7.692, -6.523, -5.381], [-6.156, -1.091, -5.378], [-4.622, -6.525, -5.381], [-3.079, -1.09, -5.41], [-4.617, -2.177, -5.383], [-6.158, -5.434, -5.396], [-1.539, -2.178, -5.39], [-3.078, -5.436, -5.404], [-6.157, -4.354, -3.848], [-7.696, -7.619, -3.848], [-3.079, -4.354, -3.848], [-4.618, -7.619, -3.848], [-3.079, 0.0, -3.848], [-4.618, -3.265, -3.848], [0.0, 0.0, -3.848], [-1.539, -3.265, -3.848], [-4.618, -2.177, -2.309], [-6.157, -5.442, -2.309], [-1.539, -2.177, -2.309], [-3.079, -5.442, -2.309], [-4.618, -6.531, -2.309], [-3.079, -1.088, -2.309], [-7.696, -6.531, -2.309], [-6.157, -1.088, -2.309], [-3.079, 0.0, -0.77], [-4.618, -3.265, -0.77], [0.0, 0.0, -0.77], [-1.539, -3.265, -0.77], [-3.079, -4.354, -0.77], [-4.618, -7.619, -0.77], [-6.157, -4.354, -0.77], [-7.696, -7.619, -0.77], [-4.618, -6.531, 0.77], [-3.079, -1.088, 0.77], [-7.696, -6.531, 0.77], [-6.157, -1.088, 0.77], [-1.539, -2.177, 0.77], [-3.079, -5.442, 0.77], [-4.618, -2.177, 0.77], [-6.157, -5.442, 0.77], [-3.079, -4.354, 2.309], [-4.618, -7.619, 2.309], [-6.157, -4.354, 2.309], [-7.696, -7.619, 2.309], [0.0, 0.0, 2.309], [-1.539, -3.265, 2.309], [-3.079, 0.0, 2.309], [-4.618, -3.265, 2.309], [-1.539, -2.177, 3.848], [-3.079, -5.442, 3.848], [-4.618, -2.177, 3.848], [-6.157, -5.442, 3.848], [-7.696, -6.531, 3.848], [-6.157, -1.088, 3.848], [-4.618, -6.531, 3.848], [-3.079, -1.088, 3.848], [0.0, 0.0, 5.383], [-1.539, -3.26, 5.404], [-3.078, -0.0, 5.391], [-4.617, -3.258, 5.395], [-6.152, -4.348, 5.381], [-7.697, -7.621, 5.378], [-3.082, -4.347, 5.382], [-4.617, -7.62, 5.41], [-6.152, -5.458, 6.897], [-7.698, -6.512, 6.912], [-3.084, -5.45, 6.906], [-6.153, -1.104, 6.917], [-3.083, -1.101, 6.937], [-4.618, -2.192, 6.966], [-1.538, -2.18, 6.981], [-4.616, -6.55, 6.992], [-3.05, -8.631, 8.38], [-7.699, -7.562, 8.397], [-3.09, -4.305, 8.394], [-6.144, -4.345, 8.399], [-6.197, -8.641, 8.424], [-4.625, -3.28, 8.496], [-1.524, -3.264, 8.492], [-4.611, -7.596, 8.572], [-4.599, -5.659, 10.523], [-4.586, -2.142, 10.565], [-7.681, -7.448, 10.637], [-1.529, -0.397, 10.634], [-1.533, -3.951, 10.676], [-2.576, -2.182, 11.717], [-5.582, -3.891, 11.718], [-5.616, -7.378, 11.74], [-2.579, -5.715, 11.746], [-5.62, -0.444, 11.808], [-3.586, -3.927, 13.188], [-3.562, -7.394, 13.194], [-6.615, -2.162, 13.196], [-6.613, -5.676, 13.209], [-3.566, -0.454, 13.217], [-1.513, -0.449, 14.458], [-7.652, -7.403, 14.457], [-4.594, -5.661, 14.453], [-1.505, -3.93, 14.44], [-4.583, -2.185, 14.457], [-5.608, -3.922, 15.814], [-2.524, -2.191, 15.811], [-5.605, -0.439, 15.82], [-5.607, -7.412, 15.814], [-2.521, -5.666, 15.813], [-6.63, -2.187, 17.128], [-3.551, -0.445, 17.128], [-3.551, -7.412, 17.128], [-6.63, -5.666, 17.129], [-3.551, -3.93, 17.128], [-4.579, -5.668, 18.443], [-1.493, -3.925, 18.442], [-4.575, -2.193, 18.445], [-1.496, -0.442, 18.436], [-7.65, -7.414, 18.442], [-5.597, -3.935, 19.816], [-2.52, -2.19, 19.799], [-5.59, -0.454, 19.799], [-5.607, -7.408, 19.8], [-2.509, -5.667, 19.804]]}, "structure_relaxed_in_r2scan": {"lattice_angstrom": [[-6.157, 0.0, 0.0], [-3.079, -8.707, 0.0], [3.632, 2.151, 34.196]], "species": ["Zr", "Zr", "Zr", "Zr", "Zr", "C", "C", "C", "C", "C", "Zr", "Zr", "Zr", "Zr", "Zr", "C", "C", "C", "Si", "Si", "Si", "C", "Si", "Si", "Si", "Si", "C", "C", "C", "Si", "C", "Si", "C", "Si", "C", "Si", "C", "Si", "C", "Si", "C", "Si", "C", "Si", "C", "Si", "C", "Si", "C", "Si", "C", "Si", "C", "Si", "C", "Si", "C", "Si", "C", "Si", "C", "Si", "C", "Si", "C", "Si", "C", "Si", "C", "Si", "C", "Si", "C", "Si", "C", "Si", "C", "Si", "C", "Si", "C", "Si", "C", "Si", "C", "Si", "C", "Si", "C", "Si", "C", "Si", "C", "Si", "C", "C", "Si", "C", "C", "C", "Si", "Si", "Si", "Si", "C", "Si", "Si", "Si", "C", "C", "C", "Zr", "Zr", "Zr", "Zr", "Zr", "C", "C", "C", "C", "C", "Zr", "Zr", "Zr", "Zr", "Zr", "C", "C", "C", "C", "C", "Zr", "Zr", "Zr", "Zr", "Zr", "C", "C", "C", "C", "C", "Zr", "Zr", "Zr", "Zr", "Zr", "C", "C", "C", "C", "C"], "cartesian_positions_angstrom": [[-1.025, -2.59, -13.221], [-4.132, -7.829, -13.215], [-4.131, -4.31, -13.196], [-4.121, -0.843, -13.191], [-7.17, -6.075, -13.206], [-5.142, -2.572, -11.799], [-8.182, -7.856, -11.75], [-2.051, -0.834, -11.722], [-5.163, -6.045, -11.693], [-2.015, -4.339, -11.681], [-3.052, -6.107, -10.671], [-3.072, -2.543, -10.602], [-6.168, -0.88, -10.627], [-6.166, -4.29, -10.567], [-6.163, -7.808, -10.544], [-3.099, -1.089, -8.594], [-3.097, -5.424, -8.508], [-6.151, -5.432, -8.514], [-1.477, -2.12, -8.422], [-4.633, -6.515, -8.405], [-7.686, -6.487, -8.41], [-6.155, -1.03, -8.394], [-4.674, -2.137, -8.387], [-3.083, -0.024, -6.99], [-3.085, -4.362, -6.969], [-6.157, -4.368, -6.949], [-1.539, -3.281, -6.937], [-4.624, -3.284, -6.909], [-7.689, -7.623, -6.913], [-3.079, -8.681, -6.912], [-4.629, -7.63, -6.906], [-7.694, -6.529, -5.382], [-6.158, -1.084, -5.382], [-4.624, -6.529, -5.381], [-3.081, -1.093, -5.414], [-4.622, -2.178, -5.381], [-6.16, -5.439, -5.393], [-1.538, -2.179, -5.39], [-3.08, -5.441, -5.403], [-6.157, -4.354, -3.848], [-7.696, -7.619, -3.848], [-3.079, -4.354, -3.848], [-4.618, -7.619, -3.848], [-3.079, 0.0, -3.848], [-4.618, -3.265, -3.848], [0.0, 0.0, -3.848], [-1.539, -3.265, -3.848], [-4.618, -2.177, -2.309], [-6.157, -5.442, -2.309], [-1.539, -2.177, -2.309], [-3.079, -5.442, -2.309], [-4.618, -6.531, -2.309], [-3.079, -1.088, -2.309], [-7.696, -6.531, -2.309], [-6.157, -1.088, -2.309], [-3.079, 0.0, -0.77], [-4.618, -3.265, -0.77], [0.0, 0.0, -0.77], [-1.539, -3.265, -0.77], [-3.079, -4.354, -0.77], [-4.618, -7.619, -0.77], [-6.157, -4.354, -0.77], [-7.696, -7.619, -0.77], [-4.618, -6.531, 0.77], [-3.079, -1.088, 0.77], [-7.696, -6.531, 0.77], [-6.157, -1.088, 0.77], [-1.539, -2.177, 0.77], [-3.079, -5.442, 0.77], [-4.618, -2.177, 0.77], [-6.157, -5.442, 0.77], [-3.079, -4.354, 2.309], [-4.618, -7.619, 2.309], [-6.157, -4.354, 2.309], [-7.696, -7.619, 2.309], [0.0, 0.0, 2.309], [-1.539, -3.265, 2.309], [-3.079, 0.0, 2.309], [-4.618, -3.265, 2.309], [-1.539, -2.177, 3.848], [-3.079, -5.442, 3.848], [-4.618, -2.177, 3.848], [-6.157, -5.442, 3.848], [-7.696, -6.531, 3.848], [-6.157, -1.088, 3.848], [-4.618, -6.531, 3.848], [-3.079, -1.088, 3.848], [0.006, -0.001, 5.382], [-1.538, -3.263, 5.405], [-3.078, -0.002, 5.391], [-4.615, -3.261, 5.393], [-6.151, -4.352, 5.381], [-7.694, -7.615, 5.383], [-3.081, -4.352, 5.384], [-4.614, -7.623, 5.415], [-6.143, -5.454, 6.905], [-7.693, -6.504, 6.915], [-3.083, -5.445, 6.918], [-6.149, -1.105, 6.914], [-3.075, -1.104, 6.939], [-4.616, -2.188, 6.949], [-1.53, -2.186, 6.973], [-4.611, -6.554, 6.992], [-3.02, -8.661, 8.391], [-7.692, -7.56, 8.398], [-3.09, -4.303, 8.414], [-6.137, -4.342, 8.406], [-6.21, -8.651, 8.426], [-4.621, -3.252, 8.509], [-1.514, -3.252, 8.512], [-4.594, -7.614, 8.598], [-4.598, -5.654, 10.548], [-4.589, -2.138, 10.58], [-7.671, -7.443, 10.634], [-1.529, -0.38, 10.609], [-1.552, -3.951, 10.673], [-2.584, -2.183, 11.688], [-5.593, -3.888, 11.709], [-5.624, -7.383, 11.733], [-2.571, -5.708, 11.75], [-5.617, -0.428, 11.805], [-3.587, -3.923, 13.216], [-3.556, -7.398, 13.202], [-6.622, -2.161, 13.207], [-6.623, -5.673, 13.222], [-3.568, -0.435, 13.231], [-1.52, -0.449, 14.435], [-7.661, -7.403, 14.443], [-4.601, -5.654, 14.431], [-1.512, -3.926, 14.414], [-4.584, -2.177, 14.435], [-5.61, -3.924, 15.812], [-2.54, -2.18, 15.804], [-5.609, -0.436, 15.809], [-5.612, -7.404, 15.81], [-2.53, -5.663, 15.807], [-6.636, -2.183, 17.111], [-3.559, -0.443, 17.102], [-3.56, -7.405, 17.104], [-6.638, -5.658, 17.106], [-3.56, -3.926, 17.102], [-4.59, -5.666, 18.403], [-1.504, -3.923, 18.398], [-4.59, -2.178, 18.403], [-1.504, -0.439, 18.395], [-7.663, -7.408, 18.4], [-5.609, -3.928, 19.795], [-2.533, -2.179, 19.777], [-5.596, -0.451, 19.772], [-5.618, -7.402, 19.766], [-2.519, -5.655, 19.776]]}}], "notes_on_the_results": {"notes": ["at electron barriers under 0.02 eV the Fermi level is inside r²SCAN's own conduction band, whose electrons may hold the barrier up", "the search could add or remove atoms at the chemical potentials given, as if from a reservoir, and the interface energy includes what that gained; had the two crystals been their only source, with pure elements left over, the same cells would give 2.58 J/m², or less if those elements reacted in turn"]}, "run_times": ["structure search with the learned potential PET-MAD, 3 runs (151 to 204 atoms): 594 to 928 s each on 16 vCPUs (AMD EPYC).", "r²SCAN relaxation in our DFT code, 2 runs (151 to 204 atoms): 148 to 249 s each on 16 vCPUs (Intel Xeon).", "r²SCAN single point in our DFT code (204 atoms): 1,168 s on 16 vCPUs (Intel Xeon).", "r²SCAN single point in our DFT code (151 atoms): 204 s on 16 vCPUs (Intel Xeon)."]}